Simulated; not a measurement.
{"formula": "K3Ag(SCN)4", "space_group": "P2_1/c", "property": "spin–orbit splittings at the band edges", "method": {"name": "r²SCAN with spin–orbit coupling", "program": "dft", "known_error": "In our tests on 11 semiconductors with no atom heavier than tellurium, r²SCAN's split-off energies were typically 5% under the measured ones (in Carrier and Wei, arXiv:cond-mat/0403409), while its gaps are usually too narrow, and its spin splittings have had only one test against measurement (Sakano et al., arXiv:1205.3005)."}, "notes": ["The bands, and so the gap, were made self-consistent with spin–orbit coupling, with no atom moved.", "The crystal has an inversion, which with time reversal keeps every level twofold, so no band's spins are split.", "The remaining notes are on the crystal's structure and ground state.", "r²SCAN puts Cu's and Ag's filled d levels too high, so such a compound's gap is typically 0.6 to 1.1 eV too narrow, and can close."], "structure": {"cell": {"a": 14.398, "b": 12.788, "c": 7.824, "beta": 103.27}, "sites": [["K", "4e", 0.0199, 0.243, 0.0922], ["K", "4e", 0.1974, 0.0091, 0.8444], ["K", "4e", 0.4744, 0.7473, 0.9665], ["Ag", "4e", 0.277, 0.5136, 0.8666], ["C", "4e", 0.0404, 0.5285, 0.7596], ["C", "4e", 0.1889, 0.748, 0.6955], ["C", "4e", 0.2754, 0.226, 0.2091], ["C", "4e", 0.4426, 0.0314, 0.7334], ["N", "4e", 0.0122, 0.0868, 0.8303], ["N", "4e", 0.1266, 0.6973, 0.2149], ["N", "4e", 0.2195, 0.2072, 0.707], ["N", "4e", 0.493, 0.1032, 0.7766], ["S", "4e", 0.1122, 0.0543, 0.386], ["S", "4e", 0.2773, 0.6737, 0.667], ["S", "4e", 0.3537, 0.1315, 0.2119], ["S", "4e", 0.3726, 0.5706, 0.1761]], "relaxed_in": "r²SCAN", "starting_structure": "a measured one from the Crystallography Open Database"}, "values": {"r²SCAN_gap_without_the_coupling_eV": 4.08, "r²SCAN_gap_with_the_coupling_eV": 4.07, "valence_top_at": "Γ", "conduction_bottom_at": "Γ", "valence_spin_splitting_meV": 0, "valence_spin_splitting_coefficient_α_eV_Å": 0, "conduction_spin_splitting_meV": 0, "conduction_spin_splitting_coefficient_α_eV_Å": 0}, "ground_state": {"method": "r²SCAN", "program": "dft", "energy_above_hull_meV_per_atom": 108, "magnetic_order": "none"}, "notes_on_the_results": {"notes": ["Without the coupling, neither edge is a threefold level that lies clear of the other bands, so no split-off energy is given."]}, "run_times": {"this_property": ["r²SCAN+SOC single point with band energies (64 atoms, 12 k-points, with a search for the band edges over many further k-points): 2.6 min on 16 vCPUs (Intel Xeon)."]}}